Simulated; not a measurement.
{"formula": "ScMgNi", "space_group": "Cmcm", "property": "surface energy and work function", "of": {"face": "(0 0 1)", "termination": "half a plane of ScMgNi, with ScMgNi at 1.89 Å beneath it as cut"}, "method": {"name": "r²SCAN on a slab", "program": "dft", "known_error": "In our r²SCAN tests, work functions were 0.2 eV too low on average and up to 0.7 (37 faces of 16 crystals), and five elements' mean surface energies within 21% of measurement; compounds' are untested."}, "notes": ["The slab has no spin, so any moment that Ni would take up at the face is left out.", "The surface stress is rough: in our test on one face of a metal, it went from 0.8 to 1.9 N/m with the mesh and the thickness.", "The cut leaves half of one plane on each side, and a face that ends in a whole plane can have very different values.", "The cut breaks 13.6 Sc–Mg (3.25 Å), 13.6 Sc–Ni (2.62 Å), 6.8 Mg–Mg (3.11 Å) and 3.4 Ni–Ni (2.44 Å) bonds per nm², for the two new faces together.", "The slab is bare and stoichiometric. A learned potential (PET-OMat) chose its cut and starting positions, from which r²SCAN relaxed it. A reconstruction may have been missed, and no other thickness was tried."], "values": {"surface_energy_J_per_m2": 1.44, "work_function_eV": 3.51, "tensile_surface_stress_averaged_over_directions_N_per_m": 1.0, "outer_atoms_move_out_from_slab_middle_A": {"Mg": -0.15, "Ni": 0.03, "Sc": -0.01}}, "structure": {"cell": {"a": 3.356, "b": 17.575, "c": 3.779}, "sites": [["Sc", "4c", 0, 0.0825, 0.25], ["Mg", "4c", 0, 0.3016, 0.25], ["Ni", "4c", 0, 0.456, 0.25]], "relaxed_in": "r²SCAN", "starting_structure": "a calculated one, made by putting other elements into a structure from the Materials Project or the Crystallography Open Database and relaxing it with the learned potential PET-OMat", "slab": {"atoms": 48, "thickness_A": 15.1, "surface_cell": {"a": 3.36, "b": 17.58, "gamma": 90.0}}}, "ground_state": {"method": "r²SCAN", "program": "dft", "energy_above_hull_meV_per_atom": 5, "magnetic_order": "none"}, "notes_on_the_results": {"notes": ["Another cut of this face gives 1.39 J/m²."]}, "run_times": {"this_property": ["The learned potential PET-OMat, first guess at the structure, which DFT may not use (6 atoms): 8 s on 4 vCPUs (AMD EPYC).", "The learned potential PET-OMat, screening and relaxations of candidate slabs, 3 runs (at most 112 atoms): from 42 s (1 face) to 2.7 min (14 faces) on 16 vCPUs (AMD EPYC), summing to 4.2 min.", "r²SCAN relaxation in a fixed cell, 4 runs (cell with vacuum, 4 steps): from 11 s (12 atoms, 110 k-points) to 2.0 min (48 atoms, 33 k-points) on 16 vCPUs, summing to 4.6 min.", "r²SCAN single point, 8 runs: from 9 s (6 atoms, 2,040 k-points) to 2.2 min (48 atoms, 68 k-points, cell with vacuum) on 16 vCPUs, summing to 6.6 min.", "Together these used 4.1 vCPU-hours.", "These runs were for 4 cuts of its faces together."]}}